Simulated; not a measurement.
{"material": "Nb₃Ga₂ on ZnTe(110)", "family": "metallic compounds on III–V and II–VI semiconductors", "design": {"semiconductor": "ZnTe", "face": "(110)", "contact": "Nb3Ga2"}, "name": "Nb₃Ga₂ on ZnTe(110)", "semiconductor": "ZnTe", "semiconductor_face": "(110)", "contact": "Nb3Ga2", "contact_structure": "relaxed from COD 1523839", "contact_space_group": "P4/mbm", "spin": "none, so any magnetic order is left out", "terminating_element": null, "segregated_element": null, "method": "Periodic cells of alternating semiconductor and contact, each with two interfaces and its own orientation of the contact, which takes the strain. The learned potential PET-MAD chose each cell's endings and arrangement. Our DFT code then relaxed all but the semiconductor's middle in r²SCAN (PAW, 480 eV). A barrier joins r²SCAN's Fermi level to the bulk's HSE06 band edges through the electrostatic potential in that middle, with spin–orbit coupling in the valence edge. It and the interface energy are means of the cell's two interfaces. The interface energy is against the bulk semiconductor and the strained contact, whose strain energy is the learned potential's, at the chemical potentials given, which are in the middle of any range that is left free, and against the pure element for any added atoms. That with no reservoir has each cell at the potentials that favour it least, of those that the two crystals allow. A relaxation has settled once its forces are under 0.12 eV/Å and the next step promises under 0.03 eV, or once they are under 0.35 eV/Å and two steps have gained under 0.03 eV.", "check_against_measurements": {"summary": "This method failed its comparison with measurements on such contacts. Against 47 published barriers of cleanly laid contacts on III–V crystals, nearly all pure metals and two on an antimony-covered face, it was 0.30 eV off (root mean square), and 0.19 eV too low on average. The difference between two contacts on one crystal was 0.22 eV off, which is worse than the 0.17 eV of predicting none, though the difference between two semiconductors under one metal did beat that. These compounds, the ordered alloys and interface energies are unchecked. So these values are this method's, and aren't known to be a real contact's.", "properties": {}}, "notes": ["with one cell, the barrier is that of the arrangement found, and another search could give a different one", "every interface is clean and at 0 K; the search lets the outer 3 to 4 Å of each crystal mix, which for a reactive metal can take up most or all of the contact, as that may be only 11 Å thick", "the search is short and can miss the lowest arrangement, and the barriers have no image lowering or band bending", "the k-mesh is shifted to leave out the zone's centre, so states at a band's very edge aren't sampled; a negative barrier means that the Fermi level lies in the band, and its size is rough", "VASP supplied the band edges' small steps from the k-mesh to the true extrema, and the spin–orbit shift", "the comparison with measurements above has no II–VI crystal; in a separate one, electron barriers on ZnS, ZnTe and CdTe were nearly 0.4 eV too low"], "caution": "Some of these results are doubtful; see the notes after them.", "electron_barrier_eV": 1.14, "hole_barrier_eV": 0.82, "hse06_band_gap_eV": 1.96, "interface_energy_J_per_m2": 1.27, "interface_energy_with_no_reservoir_J_per_m2": 1.61, "values_are": "means over the cells", "cells_without_a_result": 0, "barrier_standard_error_eV": 0.14, "barrier_standard_error_is": "from the 0.14 eV by which such a contact's cells usually scatter", "chemical_potentials_against_the_elements_eV": {"Zn": -0.57, "Te": -0.57, "Nb": -0.37, "Ga": -0.56}, "cells": [{"contact_face": "(110)", "contact_strains_percent": [2.3, 0.6], "area_angstrom2": 105.8, "formula": "Ga42Nb60Te50Zn44", "electron_barrier_eV": 1.14, "hole_barrier_eV": 0.82, "interface_energy_J_per_m2": 1.27, "rough_electron_barriers_at_the_semiconductors_upper_and_lower_faces_from_the_field_in_its_middle_eV": [1.2, 1.07], "k_mesh": [4, 4, 1], "largest_force_eV_per_angstrom": 0.052, "relaxation_settled": true, "thickest_mixed_layer_angstrom": 0.0, "contact_atoms": 102, "contact_atoms_over_3.6_angstrom_from_the_semiconductors": 74, "structure_from_the_learned_potential": {"lattice_angstrom": [[8.647, 6.115, 0.0], [-8.647, 6.115, 0.0], [5.557, -0.982, 43.128]], "species": ["Nb", "Nb", "Nb", "Nb", "Nb", "Nb", "Nb", "Nb", "Nb", "Nb", "Nb", "Nb", "Ga", "Ga", "Ga", "Nb", "Nb", "Nb", "Nb", "Nb", "Nb", "Ga", "Ga", "Ga", "Ga", "Ga", "Ga", "Zn", "Te", "Te", "Zn", "Te", "Te", "Te", "Te", "Te", "Te", "Zn", "Zn", "Zn", "Zn", "Zn", "Te", "Zn", "Te", "Zn", "Te", "Te", "Zn", "Te", "Te", "Te", "Te", "Zn", "Zn", "Zn", "Zn", "Te", "Te", "Te", "Te", "Zn", "Zn", "Zn", "Zn", "Te", "Te", "Te", "Te", "Zn", "Zn", "Zn", "Zn", "Te", "Te", "Te", "Te", "Zn", "Zn", "Zn", "Zn", "Te", "Te", "Te", "Te", "Zn", "Zn", "Zn", "Zn", "Te", "Te", "Te", "Te", "Zn", "Zn", "Zn", "Zn", "Te", "Te", "Zn", "Zn", "Te", "Zn", "Te", "Zn", "Zn", "Zn", "Zn", "Te", "Zn", "Te", "Te", "Te", "Te", "Te", "Zn", "Zn", "Te", "Te", "Te", "Te", "Ga", "Ga", "Ga", "Ga", "Ga", "Ga", "Nb", "Nb", "Nb", "Nb", "Nb", "Nb", "Ga", "Ga", "Ga", "Nb", "Nb", "Nb", "Nb", "Nb", "Nb", "Nb", "Nb", "Nb", "Nb", "Nb", "Nb", "Ga", "Ga", "Ga", "Ga", "Ga", "Ga", "Ga", "Ga", "Ga", "Nb", "Nb", "Nb", "Nb", "Nb", "Nb", "Ga", "Ga", "Ga", "Nb", "Nb", "Nb", "Nb", "Nb", "Nb", "Nb", "Nb", "Nb", "Nb", "Nb", "Nb", "Ga", "Ga", "Ga", "Ga", "Ga", "Ga", "Ga", "Ga", "Ga", "Nb", "Nb", "Nb", "Nb", "Nb", "Nb", "Ga", "Ga", "Ga"], "cartesian_positions_angstrom": [[-4.831, 8.491, -17.155], [0.912, 4.42, -17.114], [-1.908, 6.431, -17.101], [3.808, 5.409, -16.368], [0.943, 1.358, -16.351], [-4.812, 5.443, -16.346], [-1.946, 9.51, -16.341], [0.925, 7.438, -16.322], [-1.932, 3.393, -16.311], [6.718, 6.438, -15.604], [0.907, 10.496, -15.55], [3.837, 8.501, -15.547], [-3.376, 7.499, -15.252], [2.369, 3.385, -15.247], [-0.496, 5.405, -15.075], [-3.004, 5.089, -14.156], [-0.933, 7.877, -14.111], [1.972, 5.806, -14.11], [-5.774, 7.116, -14.1], [-0.078, 2.891, -14.094], [4.808, 3.793, -14.082], [4.494, 6.447, -13.954], [1.708, 8.53, -13.94], [0.313, 0.265, -13.882], [-1.238, 10.49, -13.837], [-2.74, 2.427, -13.836], [-5.555, 4.486, -13.816], [-0.638, 5.182, -12.459], [2.275, 3.339, -12.441], [-3.291, 7.44, -12.416], [5.823, 5.461, -12.026], [0.958, 7.371, -11.766], [-1.436, 1.629, -11.617], [-4.36, 4.536, -9.952], [0.026, 10.81, -9.879], [4.466, 4.77, -9.711], [-0.131, 4.675, -9.686], [2.167, 3.378, -9.624], [2.101, 9.276, -9.585], [-2.237, 3.102, -9.525], [-2.053, 9.492, -9.184], [-4.405, 5.96, -7.705], [2.194, 1.573, -7.673], [0.062, 12.197, -7.615], [2.158, 7.634, -7.553], [-0.008, 6.157, -7.515], [-2.229, 7.558, -7.524], [6.534, 7.612, -7.489], [4.357, 6.183, -7.481], [-4.324, 4.586, -5.405], [0.0, 10.701, -5.405], [0.0, 4.586, -5.405], [4.324, 4.586, -5.405], [-2.162, 9.172, -5.405], [2.162, 3.057, -5.405], [2.162, 9.172, -5.405], [-2.162, 3.057, -5.405], [-2.162, 7.643, -3.243], [2.162, 1.529, -3.243], [2.162, 7.643, -3.243], [-2.162, 1.529, -3.243], [-8.647, 6.115, -3.243], [4.324, 6.115, -3.243], [-4.324, 6.115, -3.243], [0.0, 6.115, -3.243], [0.0, 10.701, -1.081], [4.324, 4.586, -1.081], [-4.324, 4.586, -1.081], [0.0, 4.586, -1.081], [2.162, 3.057, -1.081], [-2.162, 3.057, -1.081], [-2.162, 9.172, -1.081], [2.162, 9.172, -1.081], [2.162, 1.529, 1.081], [-2.162, 1.529, 1.081], [-2.162, 7.643, 1.081], [2.162, 7.643, 1.081], [4.324, 6.115, 1.081], [0.0, 6.115, 1.081], [-8.647, 6.115, 1.081], [-4.324, 6.115, 1.081], [4.324, 4.586, 3.243], [0.0, 4.586, 3.243], [0.0, 10.701, 3.243], [-4.324, 4.586, 3.243], [-2.162, 3.057, 3.243], [2.162, 9.172, 3.243], [2.162, 3.057, 3.243], [-2.162, 9.172, 3.243], [-2.162, 1.529, 5.405], [2.162, 7.643, 5.405], [2.162, 1.529, 5.405], [-2.162, 7.643, 5.405], [0.0, 6.115, 5.405], [-4.324, 6.115, 5.405], [4.324, 6.115, 5.405], [0.0, 0.0, 5.405], [-4.333, 4.517, 7.491], [-0.029, 10.592, 7.545], [-2.121, 3.076, 7.533], [2.181, 3.099, 7.536], [0.021, 4.626, 7.573], [-2.23, 9.131, 7.61], [4.338, 4.629, 7.634], [2.17, 9.097, 7.637], [-0.161, 0.358, 9.16], [-4.406, 6.428, 9.187], [0.068, 6.226, 9.642], [2.053, 1.553, 9.65], [4.552, 6.18, 9.802], [-2.14, 1.831, 9.789], [-2.21, 7.621, 9.865], [2.294, 7.655, 9.894], [5.85, 4.974, 11.895], [0.108, 5.988, 12.414], [-2.711, 8.526, 12.501], [1.755, 8.239, 12.551], [1.031, 10.909, 12.595], [-5.423, 8.164, 12.718], [-3.661, 4.527, 13.171], [-0.615, 2.306, 13.256], [5.724, 5.542, 14.513], [-1.451, 7.496, 14.533], [2.976, 7.483, 14.62], [1.512, 5.402, 14.644], [-0.009, 9.516, 14.682], [4.306, 3.472, 14.754], [-1.153, 4.804, 14.82], [2.647, 10.081, 14.848], [-3.989, 6.911, 14.855], [5.529, 8.215, 14.893], [8.384, 6.061, 14.928], [1.736, 2.754, 14.975], [-6.44, 6.427, 15.826], [-3.579, 4.473, 16.007], [-0.714, 2.404, 16.018], [3.599, 5.49, 16.317], [-2.151, 9.577, 16.319], [0.733, 7.5, 16.333], [6.483, 6.483, 17.07], [-2.134, 6.498, 17.071], [0.708, 4.453, 17.104], [0.751, 10.568, 17.104], [3.638, 8.527, 17.105], [-5.055, 8.481, 17.137], [0.771, 1.35, 17.859], [-5.052, 5.477, 17.885], [-2.151, 3.428, 17.912], [-0.713, 8.529, 18.272], [5.044, 4.446, 18.272], [2.173, 6.486, 18.286], [-7.2, 5.454, 19.546], [-1.419, 1.372, 19.52], [-4.319, 3.432, 19.541], [-2.875, 5.478, 19.524], [-5.755, 7.501, 19.562], [0.025, 3.411, 19.533], [1.749, 8.936, 19.522], [-1.141, 10.971, 19.522], [4.636, 6.906, 19.522], [-0.287, 6.058, 19.514], [-3.166, 8.107, 19.522], [2.595, 4.026, 19.531], [-0.706, 8.518, 20.728], [5.053, 4.448, 20.726], [2.171, 6.485, 20.733], [-2.145, 3.424, 21.203], [-5.031, 5.462, 21.224], [0.726, 1.379, 21.226], [3.614, 8.519, 21.943], [0.727, 10.558, 21.942], [6.497, 6.485, 21.937], [-2.152, 6.483, 21.938], [-5.034, 8.526, 21.951], [0.732, 4.443, 21.943], [0.732, 7.501, 22.677], [-2.159, 9.538, 22.661], [3.618, 5.463, 22.667], [-3.586, 4.441, 23.152], [-6.475, 6.481, 23.161], [-0.713, 2.41, 23.161], [-1.445, 7.508, 24.346], [4.328, 3.42, 24.357], [1.469, 5.457, 24.352], [2.907, 7.497, 24.354], [-0.004, 9.549, 24.34], [5.781, 5.467, 24.346], [-1.125, 4.87, 24.36], [-4.02, 6.898, 24.367], [1.745, 2.823, 24.367], [5.482, 8.1, 24.36], [2.595, 10.138, 24.367], [8.363, 6.069, 24.365], [-3.58, 4.439, 25.598], [-6.479, 6.489, 25.614], [-0.717, 2.408, 25.622]]}, "structure_relaxed_in_r2scan": {"lattice_angstrom": [[8.647, 6.115, 0.0], [-8.647, 6.115, 0.0], [5.562, -0.976, 43.125]], "species": ["Nb", "Nb", "Nb", "Nb", "Nb", "Nb", "Nb", "Nb", "Nb", "Nb", "Nb", "Nb", "Ga", "Ga", "Ga", "Nb", "Nb", "Nb", "Nb", "Nb", "Nb", "Ga", "Ga", "Ga", "Ga", "Ga", "Ga", "Zn", "Te", "Te", "Zn", "Te", "Te", "Te", "Te", "Te", "Te", "Zn", "Zn", "Zn", "Zn", "Zn", "Te", "Zn", "Te", "Zn", "Te", "Te", "Zn", "Te", "Te", "Te", "Te", "Zn", "Zn", "Zn", "Zn", "Te", "Te", "Te", "Te", "Zn", "Zn", "Zn", "Zn", "Te", "Te", "Te", "Te", "Zn", "Zn", "Zn", "Zn", "Te", "Te", "Te", "Te", "Zn", "Zn", "Zn", "Zn", "Te", "Te", "Te", "Te", "Zn", "Zn", "Zn", "Zn", "Te", "Te", "Te", "Te", "Zn", "Zn", "Zn", "Zn", "Te", "Te", "Zn", "Zn", "Te", "Zn", "Te", "Zn", "Zn", "Zn", "Zn", "Te", "Zn", "Te", "Te", "Te", "Te", "Te", "Zn", "Zn", "Te", "Te", "Te", "Te", "Ga", "Ga", "Ga", "Ga", "Ga", "Ga", "Nb", "Nb", "Nb", "Nb", "Nb", "Nb", "Ga", "Ga", "Ga", "Nb", "Nb", "Nb", "Nb", "Nb", "Nb", "Nb", "Nb", "Nb", "Nb", "Nb", "Nb", "Ga", "Ga", "Ga", "Ga", "Ga", "Ga", "Ga", "Ga", "Ga", "Nb", "Nb", "Nb", "Nb", "Nb", "Nb", "Ga", "Ga", "Ga", "Nb", "Nb", "Nb", "Nb", "Nb", "Nb", "Nb", "Nb", "Nb", "Nb", "Nb", "Nb", "Ga", "Ga", "Ga", "Ga", "Ga", "Ga", "Ga", "Ga", "Ga", "Nb", "Nb", "Nb", "Nb", "Nb", "Nb", "Ga", "Ga", "Ga"], "cartesian_positions_angstrom": [[-4.833, 8.477, -17.142], [0.912, 4.412, -17.102], [-1.919, 6.436, -17.085], [3.803, 5.392, -16.371], [0.95, 1.341, -16.363], [-4.801, 5.444, -16.352], [-1.961, 9.508, -16.34], [0.918, 7.428, -16.322], [-1.93, 3.39, -16.317], [6.726, 6.445, -15.638], [0.902, 10.488, -15.543], [3.84, 8.511, -15.554], [-3.391, 7.493, -15.236], [2.362, 3.359, -15.253], [-0.505, 5.398, -15.088], [-3.006, 5.073, -14.145], [-0.942, 7.881, -14.132], [1.964, 5.756, -14.096], [-5.797, 7.094, -14.101], [-0.074, 2.903, -14.1], [4.788, 3.799, -14.106], [4.481, 6.458, -13.954], [1.719, 8.492, -13.944], [0.28, 0.268, -13.913], [-1.261, 10.521, -13.844], [-2.736, 2.411, -13.862], [-5.563, 4.462, -13.864], [-0.587, 5.177, -12.484], [2.254, 3.32, -12.441], [-3.288, 7.414, -12.444], [5.814, 5.449, -12.025], [0.942, 7.393, -11.777], [-1.51, 1.63, -11.633], [-4.354, 4.572, -9.945], [0.045, 10.798, -9.863], [4.472, 4.743, -9.712], [-0.144, 4.665, -9.702], [2.161, 3.384, -9.632], [2.138, 9.354, -9.45], [-2.256, 3.098, -9.544], [-2.036, 9.508, -9.143], [-4.4, 5.968, -7.708], [2.194, 1.576, -7.667], [0.064, 12.198, -7.625], [2.171, 7.608, -7.532], [-0.01, 6.142, -7.538], [-2.217, 7.559, -7.507], [6.541, 7.621, -7.488], [4.38, 6.174, -7.494], [-4.324, 4.586, -5.405], [0.0, 10.701, -5.405], [0.0, 4.586, -5.405], [4.324, 4.586, -5.405], [-2.162, 9.172, -5.405], [2.162, 3.057, -5.405], [2.162, 9.172, -5.405], [-2.162, 3.057, -5.405], [-2.162, 7.643, -3.243], [2.162, 1.529, -3.243], [2.162, 7.643, -3.243], [-2.162, 1.529, -3.243], [-8.647, 6.115, -3.243], [4.324, 6.115, -3.243], [-4.324, 6.115, -3.243], [0.0, 6.115, -3.243], [0.0, 10.701, -1.081], [4.324, 4.586, -1.081], [-4.324, 4.586, -1.081], [0.0, 4.586, -1.081], [2.162, 3.057, -1.081], [-2.162, 3.057, -1.081], [-2.162, 9.172, -1.081], [2.162, 9.172, -1.081], [2.162, 1.529, 1.081], [-2.162, 1.529, 1.081], [-2.162, 7.643, 1.081], [2.162, 7.643, 1.081], [4.324, 6.115, 1.081], [0.0, 6.115, 1.081], [-8.647, 6.115, 1.081], [-4.324, 6.115, 1.081], [4.324, 4.586, 3.243], [0.0, 4.586, 3.243], [0.0, 10.701, 3.243], [-4.324, 4.586, 3.243], [-2.162, 3.057, 3.243], [2.162, 9.172, 3.243], [2.162, 3.057, 3.243], [-2.162, 9.172, 3.243], [-2.162, 1.529, 5.405], [2.162, 7.643, 5.405], [2.162, 1.529, 5.405], [-2.162, 7.643, 5.405], [0.0, 6.115, 5.405], [-4.324, 6.115, 5.405], [4.324, 6.115, 5.405], [0.0, 0.0, 5.405], [-4.33, 4.521, 7.481], [-0.034, 10.598, 7.541], [-2.12, 3.07, 7.547], [2.183, 3.114, 7.521], [0.021, 4.629, 7.563], [-2.238, 9.127, 7.63], [4.338, 4.635, 7.627], [2.169, 9.103, 7.644], [-0.152, 0.376, 9.148], [-4.406, 6.459, 9.151], [0.1, 6.234, 9.634], [2.062, 1.592, 9.624], [4.532, 6.189, 9.812], [-2.145, 1.823, 9.792], [-2.198, 7.604, 9.858], [2.298, 7.689, 9.886], [5.838, 4.961, 11.896], [0.169, 5.917, 12.388], [-2.715, 8.501, 12.52], [1.637, 8.218, 12.602], [1.058, 10.894, 12.61], [-5.409, 8.131, 12.753], [-3.648, 4.524, 13.203], [-0.578, 2.29, 13.278], [5.7, 5.518, 14.515], [-1.426, 7.504, 14.528], [2.985, 7.464, 14.621], [1.528, 5.42, 14.664], [-0.024, 9.531, 14.688], [4.299, 3.468, 14.771], [-1.13, 4.805, 14.825], [2.66, 10.08, 14.878], [-3.966, 6.896, 14.888], [5.541, 8.202, 14.882], [8.362, 6.074, 14.966], [1.73, 2.762, 15.004], [-6.439, 6.428, 15.844], [-3.565, 4.467, 16.002], [-0.718, 2.415, 16.031], [3.595, 5.487, 16.349], [-2.15, 9.582, 16.344], [0.731, 7.514, 16.343], [6.493, 6.482, 17.074], [-2.133, 6.506, 17.078], [0.708, 4.455, 17.111], [0.757, 10.562, 17.107], [3.646, 8.523, 17.109], [-5.059, 8.482, 17.152], [0.766, 1.354, 17.862], [-5.046, 5.474, 17.875], [-2.153, 3.421, 17.919], [-0.712, 8.53, 18.283], [5.042, 4.445, 18.286], [2.17, 6.494, 18.291], [-7.199, 5.445, 19.546], [-1.427, 1.365, 19.528], [-4.325, 3.425, 19.544], [-2.868, 5.486, 19.525], [-5.749, 7.504, 19.567], [0.03, 3.42, 19.536], [1.748, 8.932, 19.527], [-1.138, 10.965, 19.53], [4.635, 6.901, 19.519], [-0.285, 6.064, 19.506], [-3.166, 8.113, 19.527], [2.602, 4.032, 19.534], [-0.707, 8.514, 20.738], [5.055, 4.446, 20.739], [2.173, 6.483, 20.74], [-2.151, 3.425, 21.2], [-5.026, 5.465, 21.221], [0.728, 1.377, 21.224], [3.613, 8.522, 21.943], [0.729, 10.561, 21.944], [6.498, 6.483, 21.943], [-2.156, 6.479, 21.942], [-5.031, 8.522, 21.956], [0.736, 4.441, 21.944], [0.734, 7.5, 22.682], [-2.156, 9.537, 22.673], [3.619, 5.463, 22.673], [-3.589, 4.441, 23.149], [-6.473, 6.48, 23.156], [-0.713, 2.406, 23.154], [-1.446, 7.497, 24.346], [4.322, 3.416, 24.361], [1.465, 5.452, 24.348], [2.91, 7.51, 24.352], [0.005, 9.551, 24.34], [5.784, 5.472, 24.35], [-1.124, 4.863, 24.35], [-4.022, 6.89, 24.378], [1.742, 2.821, 24.366], [5.485, 8.1, 24.355], [2.599, 10.151, 24.38], [8.362, 6.069, 24.369], [-3.562, 4.427, 25.592], [-6.49, 6.496, 25.607], [-0.717, 2.411, 25.617]]}}], "notes_on_the_results": {"notes": ["in cell 1 the two interfaces together are rich in the semiconductor's anions, as the search could choose among a face's endings and add atoms; a real contact with fewer to draw on could have another barrier", "the search could add or remove atoms at the chemical potentials given, as if from a reservoir, and the interface energy includes what that gained; had the two crystals been their only source, with pure elements left over, the same cells would give 1.61 J/m², or less if those elements reacted in turn", "the calculated gap is 0.2 to 0.4 eV narrower than the measured one"]}, "run_times": ["structure search with the learned potential PET-MAD (196 atoms): 1,018 s on 16 vCPUs (AMD EPYC).", "r²SCAN relaxation in our DFT code (196 atoms): 240 s on 60 vCPUs (Intel Xeon).", "r²SCAN single point in our DFT code (196 atoms): 2,490 s on 60 vCPUs (Intel Xeon)."]}